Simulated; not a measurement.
{"formula": "Ca3AgGa3Ge2", "space_group": "P-62m", "property": "relaxed structure and formation energy", "method": {"name": "r²SCAN", "program": "dft", "known_error": "On alloys and other crystals with few anions or none in our tests, it missed measured formation enthalpies by 0.05 eV per atom and volumes by 1.5% on average. Its competing phases and elements may have used any of our builds. Put on one zero, their energies agreed within 0.13 meV per atom in nine of ten, but about one magnetic run in fifty ended in another state."}, "notes": ["A learned potential took the relaxation's first steps, and DFT finished it. No distortion of lower symmetry was looked for, except any that an order of spins or orbitals brings, so the crystal may be unstable against one.", "The hull is built from a list of measured and predicted phases of these elements, in the same method. Most of those were relaxed by a learned potential and then loosely by DFT, which in a few left the potential's cell as it was.", "In our tests the cohesive energies of 22 transition metals missed by 0.4 eV per atom on average, and a compound carries its elements' errors in proportion.", "The states at the Fermi level are averaged over about 0.1 eV.", "The formation energy is relative to fcc Ca, fcc Ag, α-Ga and diamond Ge.", "Our list of phases has no other structure of this formula, so none was compared."], "values": {"formation_energy_eV_per_atom": -0.555, "energy_above_hull_meV_per_atom": 29, "cohesive_energy_eV_per_atom": 3.38, "band_gap_eV": 0.0, "states_at_fermi_level_per_eV_per_atom": 0.19, "unenhanced_sommerfeld_coefficient_mJ_per_K2_per_mol_of_atoms": 0.44, "density_g_per_cm3": 5.12, "volume_Å3_per_atom": 20.99, "magnetic_order": "none", "dimensions_of_bonding": 3, "is_polar": false, "nearest_neighbours_Å": {"Ga–Ge": 2.72, "Ag–Ga": 2.79, "Ca–Ag": 2.99}, "neighbours": {"Ca": "1 Ag at 2.99 Å, 4 Ge at 3.04 Å, 6 Ga (2 at 3.21 and 4 at 3.41 Å) and 4 Ca at 3.63 Å", "Ag": "6 Ga at 2.79 Å and 3 Ca at 2.99 Å", "Ga": "2 Ge at 2.72 Å, 2 Ag at 2.79 Å, 2 Ga at 2.95 Å and 6 Ca (2 at 3.21 and 4 at 3.41 Å)", "Ge": "3 Ga at 2.72 Å and 6 Ca at 3.04 Å"}, "lowest_mixture_of_other_formulas": [{"formula": "CaGa2", "space_group": "P6_3/mmc", "share_of_atoms": 0.333, "formation_energy_eV_per_atom": -0.601, "structure_is_from": "the Materials Project"}, {"formula": "CaAgGe", "space_group": "Pnma", "share_of_atoms": 0.333, "formation_energy_eV_per_atom": -0.531, "structure_is_from": "the Materials Project"}, {"formula": "CaGaGe", "space_group": "P6_3/mmc", "share_of_atoms": 0.333, "formation_energy_eV_per_atom": -0.619, "structure_is_from": "the Materials Project"}], "energy_above_that_mixture_meV_per_atom": 29}, "structure": {"cell": {"a": 7.036, "c": 4.406}, "sites": [["Ca", "3f", 0.4253, 0, 0], ["Ag", "1a", 0, 0, 0], ["Ga", "3g", 0.7578, 0, 0.5], ["Ge", "2d", "1/3", "2/3", 0.5]], "relaxed_in": "r²SCAN", "before_relaxation": {"source": "a calculated one from the Alexandria database", "space_group": "P-62m", "cell": {"a": 7.114, "c": 4.435}, "sites": [["Ca", "3f", 0.4267, 0, 0], ["Ag", "1a", 0, 0, 0], ["Ga", "3g", 0.7572, 0, 0.5], ["Ge", "2d", "1/3", "2/3", 0.5]]}}, "notes_on_the_results": {"notes": ["No moments survive from a start with parallel spins.", "Its electrons could fill whole bands, but these overlap the next by at least 1.47 eV."]}, "run_times": {"relaxation_and_ground_state": ["The learned potential PET-MAD, first guess at the structure, which DFT may not use (9 atoms): 11 s on 4 vCPUs (AMD EPYC).", "r²SCAN single point, 4 runs (9 atoms): from 7 s (200 k-points, light settings) to 21 s (539 k-points) on 4 vCPUs (AMD EPYC), summing to 51 s.", "r²SCAN relaxation (9 atoms, 243 k-points, 5 steps): 24 s on 4 vCPUs (AMD EPYC).", "r²SCAN relaxation (9 atoms, 539 k-points, 4 steps): 12 s on 16 vCPUs (AMD EPYC).", "r²SCAN single point with band energies (9 atoms, 324 k-points, bands at 130 k-points): 16 s on 16 vCPUs (AMD EPYC).", "Together these used 13 vCPU-minutes."]}}